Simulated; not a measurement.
{"formula": "Cs5Br2Cl3", "space_group": "C2/m", "property": "spin–orbit splittings at the band edges", "method": {"name": "r²SCAN with spin–orbit coupling", "program": "dft", "known_error": "In our tests on 11 semiconductors with no atom heavier than tellurium, r²SCAN's split-off energies were typically 5% under the measured ones (in Carrier and Wei, arXiv:cond-mat/0403409), while its gaps are usually too narrow, and its spin splittings have had only one test against measurement (Sakano et al., arXiv:1205.3005)."}, "notes": ["The bands, and so the gap, were made self-consistent with spin–orbit coupling, with no atom moved.", "The crystal has an inversion, which with time reversal keeps every level twofold, so no band's spins are split.", "The remaining notes are on the crystal's structure and ground state.", "The gap of a halide in r²SCAN+rVV10 is typically 25 to 35% too narrow, by our tests."], "structure": {"cell": {"a": 17.973, "b": 4.757, "c": 12.779, "beta": 126.7}, "sites": [["Cs", "2a", 0, 0, 0], ["Cs", "4i", 0.0965, 0, 0.4153], ["Cs", "4i", 0.2905, 0, 0.196], ["Br", "4i", 0.333, 0, 0.7323], ["Cl", "2d", 0, 0.5, 0.5], ["Cl", "4i", 0.1142, 0, 0.8716]], "relaxed_in": "r²SCAN+rVV10", "starting_structure": "a calculated one from the Alexandria database"}, "values": {"r²SCAN_gap_without_the_coupling_eV": 5.15, "r²SCAN_gap_with_the_coupling_eV": 5.04, "valence_top_at": "Γ", "conduction_bottom_at": "Γ", "valence_spin_splitting_meV": 0, "valence_spin_splitting_coefficient_α_eV_Å": 0, "conduction_spin_splitting_meV": 0, "conduction_spin_splitting_coefficient_α_eV_Å": 0}, "ground_state": {"method": "r²SCAN+rVV10", "program": "dft", "energy_above_hull_meV_per_atom": 74, "magnetic_order": "none"}, "notes_on_the_results": {"notes": ["Without the coupling, neither edge is a threefold level that lies clear of the other bands, so no split-off energy is given."]}, "run_times": {"this_property": ["r²SCAN single point, 2 runs (10 atoms): 18 s (24 k-points) and 34 s (108 k-points) on 4 vCPUs (Intel Xeon).", "r²SCAN single point with band energies (10 atoms, 24 k-points, bands at 74 k-points): 11 s on 16 vCPUs (Intel Xeon).", "r²SCAN single point with band energies (10 atoms, 24 k-points, bands at 29 k-points): 18 s on 4 vCPUs (Intel Xeon).", "r²SCAN+SOC single point with band energies (10 atoms, 24 k-points, with a search for the band edges over many further k-points): 18 s on 16 vCPUs (Intel Xeon).", "Together these used 12 vCPU-minutes."]}}